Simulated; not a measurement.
{"material": "amorphous Si₃₈As₂₉Se₃₃", "family": "infrared chalcogenide glasses", "design": {"base": "As", "second": "Se", "second_percent": 33, "third": "Si", "third_percent": 38, "fourth": null, "fourth_percent": 0}, "nominal_atomic_percent": {"As": 29.0, "Se": 33.0, "Si": 38.0}, "method": "One cell of this glass, which learned potentials quenched from the melt and DFT then relaxed. One cell's values scatter about the glass's. The melts were cooled under a load, which was chosen to bring six trial glasses near their measured densities. So fast a quench leaves more disorder than a real glass has, and the composition may really crystallise or unmix. VASP then calculated the cells in r²SCAN+rVV10 at one k-point, without spin. A learned potential proposes how the ions follow a strain or a field, and directions in which it slides are pinned. That can leave one cell's modulus a fifth too high. The moduli are Voigt's averages, an upper bound. Neighbours are counted within 0.4 Å of the sum of their covalent radii but not across four-membered rings, and their means are over the atoms. The mean bond length averages each kind of bond's median. The formation energy is from the elements' crystals and molecules, with no correction. The electrons' responses are plain r²SCAN's. The spectrum is of independent electrons on a finer mesh, with the empty bands raised by HSE06's shift. Tauc's line is fitted where α is 100,000 to 400,000 per cm. The index is at 1550 nm, from that spectrum alone. The index leaves out the defects' absorption, below the Tauc gap or under 0.25 eV in r²SCAN. A nearly gapless cell's index can be a fifth from the others'.", "check_against_measurements": {"summary": "Against measurements on chalcogenide films and glasses, this method's mean error, and its root-mean-square error in a change, were: density 3% low and 4% (32 cases, and 1 with no value); Young's modulus 14% low and 20% (32 cases); index 7% high and 11% (18 cases); dielectric constant κ 4% high and 24% (8 cases, and 2 with no value); Tauc gap 22% low and 29% (27 cases). Over amorphous materials of all sorts, they were 1% high and 2% for 50 bond lengths, and 1% high and 13% for 53 coordination numbers. Between like materials the Tauc gap did no better than predicting no change. There were too few cases to judge dielectric constant κ. No formation energy or thermal conductivity was compared.", "properties": {"density": {"bar": "met", "least_change_taken_as_resolved": "10%"}, "Young's modulus": {"bar": "missed, with an error in a change of 20%, against a bar of 13% and 44% for predicting no change", "least_change_taken_as_resolved": "22%"}, "refractive index": {"bar": "missed, with an error in a change of 11%, against a bar of 3.5% and 22% for predicting no change", "least_change_taken_as_resolved": "13%"}, "mean bond length": {"bar": "missed, with an error in a change of 2.7% among films, against a bar of 2% and 22% for predicting no change", "least_change_taken_as_resolved": "4%"}, "mean coordination number": {"bar": "missed, with an error in a change of 13% (15% among films), against a bar of 10% and 69% for predicting no change", "least_change_taken_as_resolved": "17%"}}, "failed": {"Tauc gap, between like materials": "an error in a change of 29%, against a bar of 9% and 24% for predicting no change"}}, "atoms_in_the_cell": {"As": 28, "Se": 32, "Si": 37}, "density_g_per_cm3": 3.744, "youngs_modulus_gpa": 37.306, "mean_coordination": 3.052, "mean_bond_length_angstrom": 2.368, "formation_energy_ev_per_atom": -0.139, "static_dielectric_constant": 9.2, "refractive_index": 2.835, "tauc_gap_ev": 1.647, "bulk_modulus_gpa": 22.997, "shear_modulus_gpa": 15.17, "electronic_dielectric_constant": 7.706, "hse06_gap_between_levels_at_gamma_ev": 1.29, "failures": [], "structure_from_the_learned_potential": {"cubic_cell_side_angstrom": 13.576, "positions_angstrom": {"As": [[4.68, 12.705, 8.83], [2.591, 11.368, 9.205], [0.138, 0.788, 7.801], [9.255, 7.423, 4.822], [8.497, 6.202, 2.865], [6.785, 1.251, 4.808], [6.692, 3.744, 5.004], [2.369, 1.708, 12.067], [3.296, 11.466, 5.045], [7.97, 2.202, 1.807], [13.253, 12.032, 6.988], [3.765, 12.403, 0.878], [1.808, 1.006, 5.978], [6.143, 10.682, 9.278], [10.513, 3.478, 6.09], [6.861, 0.04, 1.076], [12.543, 1.005, 3.699], [4.662, 0.94, 1.776], [6.319, 9.123, 4.774], [6.216, 11.129, 11.768], [7.428, 0.75, 7.188], [0.176, 1.743, 13.274], [12.05, 5.46, 6.169], [4.065, 9.904, 12.197], [12.445, 8.874, 6.1], [9.023, 1.472, 3.87], [1.215, 11.195, 3.733], [2.809, 12.895, 12.211]], "Se": [[1.496, 5.606, 0.242], [11.492, 3.636, 2.103], [0.178, 11.335, 0.429], [10.176, 3.367, 12.509], [4.55, 5.196, 2.141], [1.602, 6.07, 4.148], [9.074, 4.392, 7.801], [1.937, 2.795, 2.681], [6.896, 12.172, 3.062], [13.282, 4.72, 10.495], [12.703, 12.411, 10.771], [10.57, 11.974, 1.929], [9.506, 9.517, 11.617], [3.417, 5.552, 10.31], [12.094, 7.502, 2.292], [5.898, 1.512, 11.743], [12.849, 7.925, 11.842], [7.73, 9.642, 1.213], [6.959, 4.736, 12.768], [9.768, 12.03, 8.754], [4.325, 3.402, 5.142], [9.245, 13.326, 12.096], [10.005, 5.958, 10.673], [3.299, 8.935, 2.231], [6.383, 7.254, 6.357], [9.77, 11.774, 5.412], [1.823, 4.195, 7.659], [9.626, 8.448, 7.978], [1.119, 7.952, 8.89], [5.536, 3.558, 8.673], [10.797, 1.957, 9.55], [6.845, 7.344, 9.999]], "Si": [[0.649, 1.068, 1.93], [12.875, 13.151, 12.914], [10.689, 13.388, 10.312], [0.325, 13.014, 4.946], [4.097, 9.62, 9.827], [12.12, 6.639, 10.063], [3.386, 6.006, 12.516], [4.081, 4.442, 7.109], [4.81, 7.787, 12.951], [11.509, 7.253, 4.528], [9.027, 7.902, 10.083], [11.244, 4.965, 0.207], [10.748, 13.551, 0.263], [1.155, 8.775, 6.752], [13.19, 5.764, 12.551], [2.685, 7.585, 5.515], [11.652, 7.376, 7.791], [9.057, 12.743, 3.472], [1.596, 12.496, 1.811], [4.228, 6.753, 7.015], [11.416, 1.54, 7.357], [10.162, 2.18, 0.869], [9.668, 13.503, 6.971], [0.713, 4.618, 5.689], [10.113, 6.82, 1.168], [7.262, 3.131, 7.221], [0.672, 2.497, 4.574], [3.926, 9.229, 4.405], [4.921, 13.061, 11.187], [6.941, 8.029, 2.655], [6.874, 6.971, 12.275], [8.701, 8.164, 13.32], [1.885, 10.99, 6.97], [4.34, 2.172, 13.333], [4.813, 4.481, 13.556], [3.379, 7.505, 9.09], [4.923, 7.433, 1.662]]}}, "structure_relaxed_by_dft": {"cubic_cell_side_angstrom": 13.594, "positions_angstrom": {"As": [[4.658, 12.757, 8.784], [2.575, 11.39, 9.206], [0.15, 0.816, 7.862], [9.23, 6.639, 4.877], [8.373, 6.119, 2.666], [6.768, 1.196, 4.849], [6.686, 3.714, 4.995], [2.359, 1.747, 12.139], [3.338, 11.483, 5.047], [7.982, 2.218, 1.848], [13.257, 12.078, 7.013], [3.805, 12.427, 0.87], [1.87, 0.999, 6.065], [6.158, 10.746, 9.239], [10.54, 3.504, 6.066], [6.909, 0.04, 1.054], [12.611, 1.05, 3.748], [4.71, 0.938, 1.776], [6.333, 9.119, 4.757], [6.194, 11.16, 11.754], [7.454, 0.681, 7.219], [0.182, 1.789, 13.357], [12.11, 5.456, 6.205], [4.024, 9.915, 12.173], [12.388, 8.887, 6.072], [9.014, 1.485, 3.929], [1.232, 11.244, 3.758], [2.794, 12.94, 12.23]], "Se": [[1.511, 5.584, 0.238], [11.507, 3.694, 2.132], [0.212, 11.382, 0.43], [10.238, 3.351, 12.534], [4.59, 5.243, 2.134], [1.626, 6.038, 4.184], [9.062, 4.319, 7.808], [1.998, 2.819, 2.726], [6.943, 12.194, 3.037], [13.281, 4.738, 10.516], [12.725, 12.432, 10.84], [10.641, 12.02, 1.969], [9.514, 9.532, 11.573], [3.419, 5.613, 10.315], [11.965, 7.663, 2.281], [5.878, 1.555, 11.722], [12.854, 7.949, 11.871], [7.785, 9.711, 1.185], [7.003, 4.779, 12.794], [9.812, 12.0, 8.791], [4.302, 3.414, 5.159], [9.282, 13.359, 12.143], [9.991, 5.943, 10.658], [3.255, 8.949, 2.23], [6.372, 7.207, 6.301], [9.75, 11.738, 5.436], [1.83, 4.218, 7.741], [9.653, 8.421, 7.931], [1.117, 8.063, 8.893], [5.549, 3.555, 8.684], [10.782, 1.927, 9.535], [6.813, 7.386, 9.991]], "Si": [[0.697, 1.09, 1.989], [12.903, 13.213, 12.97], [10.716, 13.393, 10.336], [0.367, 13.071, 4.995], [4.116, 9.658, 9.797], [12.111, 6.655, 10.106], [3.405, 6.022, 12.528], [4.079, 4.441, 7.134], [4.801, 7.834, 12.952], [11.398, 7.193, 4.489], [9.02, 7.893, 10.049], [11.26, 4.991, 0.21], [10.771, 0.01, 0.307], [1.108, 8.817, 6.713], [13.216, 5.781, 12.579], [2.67, 7.59, 5.522], [11.706, 7.397, 7.826], [9.102, 12.77, 3.504], [1.631, 12.532, 1.829], [4.227, 6.753, 7.006], [11.445, 1.524, 7.347], [10.186, 2.219, 0.909], [9.719, 13.471, 6.999], [0.74, 4.599, 5.759], [10.075, 6.83, 1.126], [7.248, 3.065, 7.216], [0.745, 2.497, 4.634], [3.931, 9.224, 4.407], [4.903, 13.11, 11.164], [6.955, 8.071, 2.605], [6.868, 7.016, 12.273], [8.708, 8.204, 13.29], [1.874, 11.028, 6.961], [4.364, 2.206, 13.361], [4.854, 4.508, 13.569], [3.374, 7.559, 9.066], [4.915, 7.498, 1.644]]}}, "run_times": ["melt and quench on a learned NEP in LAMMPS, and an anneal on PET-MAD-S 1.6, 6 runs (97 to 103 atoms): 1,084 to 1,429 s each on 4 vCPUs (AMD EPYC).", "r²SCAN+rVV10 relaxation in VASP, 6 runs (97 to 103 atoms): 303 to 895 s each on 16 vCPUs (AMD EPYC, Intel Xeon).", "r²SCAN response to a field in VASP, 4 runs (97 to 103 atoms): 875 to 1,511 s each on 16 vCPUs (AMD EPYC, Intel Xeon).", "r²SCAN+rVV10 force constants in VASP, 4 runs (97 to 103 atoms): 335 to 546 s each on 16 vCPUs (AMD EPYC, Intel Xeon).", "r²SCAN+rVV10 elastic constants in VASP, 6 runs (97 to 103 atoms): 577 to 942 s each on 16 vCPUs (AMD EPYC, Intel Xeon).", "HSE06 levels in VASP, 4 runs (97 to 103 atoms): 111 to 134 s each on 16 vCPUs (AMD EPYC, Intel Xeon).", "r²SCAN optical spectrum in VASP, 4 runs (97 to 103 atoms): 290 to 463 s each on 16 vCPUs (AMD EPYC, Intel Xeon)."]}